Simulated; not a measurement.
{"formula": "YCuSe2", "space_group": "P2/m", "property": "point defect", "of": {"defect": "interstitial Se"}, "method": {"name": "r²SCAN supercell at one k-point, searched from several starting structures in PBEsol, corrected for its size, and set against HSE06's band edges", "program": "VASP 6.6.1, with our DFT code for the band edges and the permittivity, and pydefect 0.10.1 for the correction"}, "notes": ["Charges from 0 to −2 were calculated, in a supercell of 48 atoms whose images lie 9.5 Å apart. There, at one mean-value k-point, away from Γ, VASP relaxed nine defect structures with PBEsol, and then, with r²SCAN, the best at each charge that the defect held. A relaxation stops, often at its first step in the second functional, once it is predicted to gain under 4 meV more in the first or 8 meV in the second, and that gain is counted. One that runs out of steps may have up to 50 meV left. The size correction (after Kumagai and Oba) uses a static permittivity of 11.6 to 17.1 by axis.", "Only its likeliest places were calculated, so a lower one may have been missed. Only the nearest neighbours are listed, so longer bonds may be left out.", "The remaining notes are on the crystal's structure and ground state.", "r²SCAN puts Cu's and Ag's filled d levels too high, so such a compound's gap is typically 0.6 to 1.1 eV too narrow, and can close."], "caution": "Some of these results are doubtful; see the notes after them.", "structure": {"cell": {"a": 6.448, "b": 4.07, "c": 7.048, "beta": 91.22}, "sites": [["Y", "1a", 0, 0, 0], ["Y", "1f", 0, 0.5, 0.5], ["Cu", "2m", 0.3663, 0, 0.3397], ["Se", "2m", 0.2532, 0, 0.6718], ["Se", "2n", 0.2557, 0.5, 0.1711]], "relaxed_in": "r²SCAN", "starting_structure": "a calculated one from the Alexandria database"}, "values": {"host_band_gap_eV": 1.61, "stable_charges": [0], "further_charges_may_be_stable": true, "transition_levels": [], "formation_energy_with_fermi_level_at_valence_band_top_eV": {"0": 2.49, "-2": 5.86}, "formation_energy_with_fermi_level_in_mid_gap_eV": 2.49, "growth_for_these_energies": {"favours_the_defect": "most", "chemical_potentials_from_elements_at_0_K_eV": {"Se": -0.48}, "in_equilibrium_with": ["the phases into which the crystal would decompose, in its place", "elemental Cu", "solid Cu₃Se₂ from the Materials Project"]}}, "ground_state": {"method": "r²SCAN", "program": "our DFT code", "energy_above_hull_meV_per_atom": 7, "magnetic_order": "none"}, "notes_on_the_results": {"notes": ["Aligned by the mean electrostatic potential, HSE06's valence-band top lies 0.48 eV below r²SCAN's, and its conduction-band bottom 0.07 eV above r²SCAN's, whose gap is 1.05 eV with the supercell's settings. Unless it is said below, a deep level stays put while those edges move, so its depth changes by that edge's shift.", "The defect is neutral at every Fermi level, with no level in the gap. No negative state was found to be stable in the gap (though the crossing (0/−2) lies only 0.08 eV inside the conduction band).", "At a charge of 0, it has 2 Se at 2.38 to 2.88 Å, 1 Y at 2.71 Å and 1 Cu at 2.75 Å, and one Se atom has moved 1.1 Å away from it.", "At a charge of −2 it or the atoms near it can rearrange, but the best such structure that was found misses being stable by 0.16 eV where it comes nearest: it has 1 Cu at 2.37 Å and 2 Y at 2.69 to 2.77 Å.", "These energies put the crystal 7 meV per atom above its competing phases of other formulas, which is within the functional's error, so it is taken as level with them, which narrows the chemical potentials' range or fixes them. From its element at 0 K, whatever else that would form, it costs 0.48 eV less.", "No run was made at a positive charge, since the search stops where PBEsol shows no level of the defect's own for more holes, so such a state isn't ruled out.", "These further numbers aren't settled. At a charge of −1 the search for a trapped hole found one that is bound by 1.17 eV, but only 24% of it lies on its leading atom. The distortion that traps the hole costs 0.27 eV, so that its light would peak at 0.17 eV.", "Another form of this crystal is 4 meV per atom lower, so this one may be unstable to a distortion that this supercell can't hold."], "on_the_method": {"known_error": "This sort of defect wasn't checked systematically, but donors' levels deeper than 0.1 eV were 0.4 eV from measured ones on average, and anion vacancies' 0.6 eV; formation energies were 0.5 eV off for Schottky and Frenkel pairs, nearly all in halides, and a like calculation of neutral oxygen vacancies was 0.8 eV off."}}, "run_times": {"this_property": ["Our DFT code, r²SCAN single point (8 atoms, 48 k-points): 9 s on 4 vCPUs (Intel Xeon).", "Our DFT code, HSE06 single point with band energies (8 atoms, 105 k-points, bands at 3 k-points): 3.4 min on 16 vCPUs (Intel Xeon).", "Our DFT code, r²SCAN single point with band energies (8 atoms, 96 k-points, bands at 4 k-points): 24 s on 4 vCPUs (Intel Xeon).", "Our DFT code, r²SCAN DFPT Γ-point phonons, permittivity and Born charges with their ground state (8 atoms, 128 k-points, 432-point k-mesh for the density and further k-points of its own for the field's response): 4.1 min on 16 vCPUs (Intel Xeon).", "pydefect, finite-size charge corrections, 9 runs: 2 to 6 s each on 4 vCPUs (AMD EPYC), summing to 27 s.", "Its runs, timed or not, include those on the perfect crystal, and any on an element, but not those behind its hull of competing phases."]}}